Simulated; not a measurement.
{"formula": "Ca2AsI", "space_group": "R-3m", "property": "spin–orbit splittings at the band edges", "method": {"name": "r²SCAN with spin–orbit coupling", "program": "dft", "known_error": "In our tests on 11 semiconductors with no atom heavier than tellurium, r²SCAN's split-off energies were typically 5% under the measured ones (in Carrier and Wei, arXiv:cond-mat/0403409), while its gaps are usually too narrow, and its spin splittings have had only one test against measurement (Sakano et al., arXiv:1205.3005)."}, "notes": ["The bands, and so the gap, were made self-consistent with spin–orbit coupling, with no atom moved.", "The crystal has an inversion, which with time reversal keeps every level twofold, so no band's spins are split.", "Coordinates of k are in the reciprocal axes of the conventional cell.", "The remaining notes are on the crystal's structure and ground state.", "The gap in r²SCAN+rVV10 is typically 20 to 30% too narrow, by our tests."], "values": {"r²SCAN_gap_without_the_coupling_eV": 1.82, "r²SCAN_gap_with_the_coupling_eV": 1.73, "valence_top_at": "Γ", "conduction_bottom_at": "zone-boundary point k = (0, 0.5, 1)", "valence_spin_splitting_meV": 0, "valence_spin_splitting_coefficient_α_eV_Å": 0, "conduction_spin_splitting_meV": 0, "conduction_spin_splitting_coefficient_α_eV_Å": 0}, "structure": {"cell": {"a": 4.361, "c": 22.166}, "sites": [["Ca", "6c", 0, 0, 0.2683], ["As", "3a", 0, 0, 0], ["I", "3b", 0, 0, 0.5]], "relaxed_in": "r²SCAN+rVV10", "starting_structure": "a measured one from the Crystallography Open Database"}, "ground_state": {"method": "r²SCAN+rVV10", "program": "dft", "energy_above_hull_meV_per_atom": 0, "magnetic_order": "none"}, "notes_on_the_results": {"notes": ["Without the coupling, neither edge is a threefold level that lies clear of the other bands, so no split-off energy is given."]}, "run_times": {"this_property": ["r²SCAN single point, 2 runs (4 atoms): 5 s (81 k-points) and 7 s (392 k-points) on 4 vCPUs (Intel Xeon).", "r²SCAN single point with band energies, 2 runs (4 atoms, 81 k-points): 3 s (bands at 8 k-points) and 7 s (bands at 68 k-points) on 4 vCPUs.", "r²SCAN+SOC single point with band energies (4 atoms, 81 k-points, with a search for the band edges over many further k-points): 6 s on 16 vCPUs (AMD EPYC).", "Together these used 3.1 vCPU-minutes."]}}